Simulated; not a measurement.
{"material": "amorphous CaSnO₃ on 4H-SiC", "family": "amorphous insulators on GaN and silicon carbide", "design": {"channel": "4H-SiC", "host": "Sn", "guest": "Ca", "share": 0.5, "nitrogen": 0}, "what": "one cell of amorphous CaSnO₃", "formula": "Ca22Sn22O66", "method": "Quenched from the melt with the learned potential PET-MAD, which also gave the vibrations, and relaxed with its cell in r²SCAN (our DFT code). The gap with vibrations is from one snapshot, so its difference from the gap at rest is noisy. A gap is at Γ. It passes over one filled level for every 20 anions, and up to as many empty ones that are spread over fewer than ten atoms. The optical permittivity is from r²SCAN in VASP.", "check_against_measurements": {"summary": "Barriers for holes were compared with 18 photoemission values from three groups, mostly of simple oxides on GaN. A change of insulator within one group's values was 0.63 eV off, against 1.03 eV for predicting no change, but among the metal oxides alone it was hardly better than predicting no change. Barriers for electrons failed the same check (1.6 eV off, no better than no change), and oxynitrides, the interface's own dipole and the other properties are unchecked.", "properties": {"barrier for holes": {"bar": "missed, with an error in a change of 0.63 eV, where 0.5 was allowed and predicting no change gives 1.03", "least_change_taken_as_resolved": "0.65 eV"}}, "failed": {"barrier for electrons": "an error in a change of 1.63 eV, against a bar of 0.50 and 1.60 for predicting no change"}}, "known_limit": "Against 12 measured cases on GaN and SiC, ten of this method's conduction edges were within about 0.8 eV, as often high as low. MgO's was about 3 eV too low, and that of an oxide of Al and Ti 1.5 eV too high. So a change in the barrier for electrons between insulators was no better than predicting none.", "caveats": ["By our own rule, a cell is partly crystallised if its cations' strongest Bragg peak is over half a perfect crystal's. Glassy ones have 0.15 to 0.4 of it, and some lie between.", "The hybrid's gaps of these glasses can miss those of real films by about 2 eV either way. Silica's is 9.9 eV against a measured 8.9 (Afanas'ev and Stesmans, 2000), and MgO's barriers on GaN are 2.3 eV for holes and 0.1 for electrons, against a measured 1.2 and 2.8 (Supardan and colleagues, 2019)."], "quench_ps": 14.1, "partly_crystallised": false, "density_g_cm3": 4.599, "optical_permittivity_zz": 3.534, "gap_ev": {"r2scan": 1.824, "hse06": 2.758, "dielectric_dependent_pbe0": 3.773, "dielectric_dependent_pbe0_with_vibrations": 3.958}, "cations": {"Ca": {"anions_around": 5.955, "median_bond_angstrom": 2.383}, "Sn": {"anions_around": 5.455, "median_bond_angstrom": 2.061}}, "largest_force_left_ev_angstrom": 0.016, "structure_from_learned_potential": {"lattice_angstrom": [[11.849, 0.0, 0.0], [0.0, 11.849, 0.0], [0.0, 0.0, 11.849]], "sites_fractional": [["Sn", 0.5301, 0.6551, 0.6833], ["O", 0.9171, 0.6867, 0.1278], ["O", 0.8903, 0.4345, 0.0873], ["Sn", 0.9885, 0.6211, 0.5322], ["Ca", 0.0394, 0.5571, 0.0299], ["Sn", 0.0093, 0.8782, 0.5787], ["O", 0.9705, 0.494, 0.8537], ["Ca", 0.8995, 0.1578, 0.4396], ["Ca", 0.1751, 0.0591, 0.2567], ["O", 0.592, 0.9742, 0.8609], ["Ca", 0.8802, 0.0814, 0.7199], ["O", 0.4905, 0.5068, 0.9845], ["Sn", 0.8151, 0.5509, 0.1816], ["Ca", 0.2808, 0.405, 0.0531], ["Ca", 0.4329, 0.9021, 0.7492], ["Ca", 0.0717, 0.8229, 0.0978], ["O", 0.0021, 0.1904, 0.6244], ["Sn", 0.279, 0.0174, 0.9623], ["Ca", 0.6656, 0.3481, 0.6564], ["O", 0.4465, 0.0908, 0.7201], ["O", 0.6007, 0.1345, 0.1878], ["O", 0.1596, 0.9935, 0.0715], ["O", 0.7548, 0.0626, 0.3879], ["Sn", 0.13, 0.7761, 0.355], ["O", 0.6461, 0.382, 0.0997], ["O", 0.3301, 0.5097, 0.206], ["Ca", 0.1089, 0.3223, 0.5409], ["O", 0.7619, 0.9109, 0.1531], ["O", 0.0182, 0.1517, 0.2247], ["O", 0.3008, 0.0986, 0.3987], ["O", 0.1052, 0.3955, 0.1376], ["O", 0.2914, 0.2191, 0.2061], ["O", 0.6444, 0.541, 0.6449], ["Sn", 0.7215, 0.2381, 0.13], ["Sn", 0.8005, 0.7849, 0.0542], ["Sn", 0.3801, 0.0673, 0.5496], ["O", 0.238, 0.3767, 0.4193], ["O", 0.9592, 0.7333, 0.6693], ["O", 0.7062, 0.6317, 0.0806], ["O", 0.1548, 0.6758, 0.1924], ["Ca", 0.1489, 0.4914, 0.3022], ["O", 0.2353, 0.1455, 0.625], ["O", 0.2437, 0.149, 0.8684], ["O", 0.4349, 0.2968, 0.0145], ["Sn", 0.5807, 0.3679, 0.9402], ["Sn", 0.5888, 0.1341, 0.8036], ["O", 0.4324, 0.2425, 0.5275], ["O", 0.5288, 0.0282, 0.4753], ["Sn", 0.4441, 0.1948, 0.1438], ["O", 0.2083, 0.5332, 0.9186], ["Ca", 0.8893, 0.3309, 0.9131], ["O", 0.3903, 0.7082, 0.7602], ["O", 0.6772, 0.8146, 0.4236], ["Ca", 0.6064, 0.9876, 0.0605], ["O", 0.9595, 0.7651, 0.4417], ["O", 0.2869, 0.8807, 0.8691], ["Sn", 0.9631, 0.8226, 0.8313], ["O", 0.8076, 0.2951, 0.2665], ["O", 0.9332, 0.5232, 0.3014], ["O", 0.1844, 0.6454, 0.7215], ["O", 0.4733, 0.6705, 0.5252], ["O", 0.1394, 0.6284, 0.4445], ["O", 0.1757, 0.3405, 0.742], ["Ca", 0.617, 0.181, 0.3996], ["O", 0.9924, 0.1655, 0.8629], ["O", 0.4163, 0.045, 0.0578], ["O", 0.6029, 0.815, 0.6763], ["O", 0.0439, 0.4863, 0.6145], ["O", 0.6438, 0.1903, 0.9616], ["Ca", 0.6723, 0.6383, 0.4647], ["Sn", 0.3298, 0.6763, 0.1865], ["Ca", 0.2856, 0.7227, 0.5715], ["Sn", 0.1181, 0.1665, 0.7487], ["O", 0.9281, 0.895, 0.986], ["O", 0.0439, 0.9429, 0.7372], ["Ca", 0.6943, 0.9601, 0.546], ["Sn", 0.2547, 0.7025, 0.8712], ["O", 0.7501, 0.3081, 0.4922], ["Ca", 0.8259, 0.8985, 0.3338], ["O", 0.817, 0.9084, 0.7666], ["Ca", 0.4848, 0.8449, 0.4209], ["O", 0.4861, 0.2976, 0.2872], ["O", 0.8248, 0.7249, 0.8871], ["O", 0.3078, 0.7799, 0.3229], ["Ca", 0.7922, 0.5648, 0.7827], ["Sn", 0.683, 0.8285, 0.8245], ["O", 0.3685, 0.8999, 0.5767], ["Ca", 0.5272, 0.4783, 0.2185], ["O", 0.3585, 0.7097, 0.0137], ["O", 0.8683, 0.214, 0.0622], ["Sn", 0.1153, 0.4977, 0.7697], ["O", 0.9883, 0.3325, 0.3856], ["O", 0.6093, 0.6631, 0.8426], ["O", 0.0891, 0.7378, 0.9207], ["O", 0.7238, 0.4032, 0.8497], ["Sn", 0.5433, 0.6629, 0.0106], ["O", 0.6303, 0.8132, 0.9927], ["O", 0.8939, 0.9856, 0.5381], ["O", 0.8387, 0.5466, 0.5209], ["Ca", 0.9853, 0.0735, 0.0375], ["Sn", 0.8342, 0.4192, 0.4021], ["Ca", 0.356, 0.2652, 0.7179], ["O", 0.5013, 0.6776, 0.1799], ["O", 0.5267, 0.2998, 0.7909], ["O", 0.1567, 0.8579, 0.5059], ["Sn", 0.3446, 0.2624, 0.3781], ["O", 0.7049, 0.5144, 0.3116], ["O", 0.0587, 0.8995, 0.2713], ["O", 0.7071, 0.1521, 0.6904], ["Sn", 0.9725, 0.3099, 0.2001]]}, "structure_after_r2scan": {"lattice_angstrom": [[11.942, -0.145, 0.039], [-0.145, 11.933, -0.189], [0.039, -0.189, 11.53]], "sites_fractional": [["Sn", 0.5243, 0.6476, 0.6808], ["O", 0.9192, 0.6958, 0.1366], ["O", 0.8926, 0.4438, 0.1027], ["Sn", 0.9841, 0.6189, 0.5159], ["Ca", 0.0422, 0.5607, 0.035], ["Sn", 0.0103, 0.8817, 0.5726], ["O", 0.969, 0.4947, 0.8527], ["Ca", 0.899, 0.1589, 0.4318], ["Ca", 0.1726, 0.0669, 0.2585], ["O", 0.5968, 0.9695, 0.8576], ["Ca", 0.874, 0.0812, 0.7154], ["O", 0.498, 0.5067, 0.9902], ["Sn", 0.8193, 0.5639, 0.195], ["Ca", 0.275, 0.3966, 0.0493], ["Ca", 0.4383, 0.8945, 0.7505], ["Ca", 0.0786, 0.8283, 0.0932], ["O", 0.0029, 0.1831, 0.6156], ["Sn", 0.2777, 0.0227, 0.956], ["Ca", 0.6476, 0.3417, 0.6522], ["O", 0.4378, 0.0837, 0.7321], ["O", 0.5982, 0.1372, 0.1897], ["O", 0.1575, 0.0027, 0.0675], ["O", 0.7528, 0.0617, 0.3859], ["Sn", 0.1333, 0.7774, 0.3502], ["O", 0.6502, 0.383, 0.1025], ["O", 0.328, 0.509, 0.2047], ["Ca", 0.1033, 0.3235, 0.5407], ["O", 0.7678, 0.9194, 0.1488], ["O", 0.0123, 0.1538, 0.2326], ["O", 0.3073, 0.0973, 0.3973], ["O", 0.1026, 0.3928, 0.1373], ["O", 0.2924, 0.2228, 0.2092], ["O", 0.6282, 0.529, 0.6389], ["Sn", 0.7197, 0.2399, 0.1306], ["Sn", 0.8046, 0.7863, 0.0542], ["Sn", 0.3794, 0.0608, 0.5518], ["O", 0.2439, 0.374, 0.4288], ["O", 0.9681, 0.7379, 0.6636], ["O", 0.7101, 0.6373, 0.0896], ["O", 0.1565, 0.6764, 0.1845], ["Ca", 0.159, 0.4849, 0.3077], ["O", 0.2361, 0.1375, 0.6265], ["O", 0.2351, 0.1563, 0.8733], ["O", 0.4373, 0.3006, 0.0186], ["Sn", 0.5836, 0.3691, 0.9414], ["Sn", 0.5852, 0.1287, 0.8049], ["O", 0.4383, 0.2392, 0.5381], ["O", 0.5276, 0.024, 0.4752], ["Sn", 0.444, 0.1973, 0.1456], ["O", 0.2063, 0.5333, 0.919], ["Ca", 0.8871, 0.3352, 0.9117], ["O", 0.3906, 0.7064, 0.7599], ["O", 0.6783, 0.8141, 0.4151], ["Ca", 0.6078, 0.9871, 0.0617], ["O", 0.9621, 0.7656, 0.4336], ["O", 0.2875, 0.8795, 0.8693], ["Sn", 0.9656, 0.8231, 0.8261], ["O", 0.8041, 0.2955, 0.2724], ["O", 0.9291, 0.5446, 0.3308], ["O", 0.1893, 0.6389, 0.7168], ["O", 0.4717, 0.6661, 0.5183], ["O", 0.141, 0.6323, 0.44], ["O", 0.1691, 0.3392, 0.7387], ["Ca", 0.6179, 0.1759, 0.401], ["O", 0.9861, 0.1694, 0.8605], ["O", 0.4167, 0.0495, 0.0512], ["O", 0.6081, 0.803, 0.6691], ["O", 0.0401, 0.4893, 0.6054], ["O", 0.6473, 0.19, 0.9624], ["Ca", 0.6721, 0.6436, 0.4694], ["Sn", 0.3302, 0.6736, 0.1832], ["Ca", 0.2844, 0.7218, 0.5652], ["Sn", 0.1127, 0.1597, 0.7454], ["O", 0.9343, 0.8936, 0.9859], ["O", 0.0439, 0.953, 0.7365], ["Ca", 0.6921, 0.9611, 0.5436], ["Sn", 0.2546, 0.7004, 0.8707], ["O", 0.7536, 0.3048, 0.4997], ["Ca", 0.8292, 0.899, 0.3326], ["O", 0.8201, 0.9066, 0.7655], ["Ca", 0.4869, 0.8375, 0.4152], ["O", 0.4885, 0.3008, 0.294], ["O", 0.8256, 0.7234, 0.8818], ["O", 0.3097, 0.7785, 0.323], ["Ca", 0.7945, 0.5596, 0.7659], ["Sn", 0.6865, 0.8236, 0.8211], ["O", 0.3713, 0.8948, 0.5754], ["Ca", 0.5255, 0.4793, 0.219], ["O", 0.3633, 0.7091, 0.0118], ["O", 0.8691, 0.2203, 0.0638], ["Sn", 0.1123, 0.4973, 0.7652], ["O", 0.9853, 0.3447, 0.3841], ["O", 0.6082, 0.6602, 0.8401], ["O", 0.0895, 0.7377, 0.9145], ["O", 0.7234, 0.4022, 0.8443], ["Sn", 0.5487, 0.6638, 0.0136], ["O", 0.6345, 0.8129, 0.9941], ["O", 0.8934, 0.9815, 0.5294], ["O", 0.8308, 0.5501, 0.5423], ["Ca", 0.9813, 0.0753, 0.0372], ["Sn", 0.8283, 0.4219, 0.4115], ["Ca", 0.3498, 0.2605, 0.7283], ["O", 0.5009, 0.6783, 0.1853], ["O", 0.5242, 0.2914, 0.795], ["O", 0.1594, 0.862, 0.5054], ["Sn", 0.35, 0.2614, 0.3881], ["O", 0.7056, 0.5145, 0.3183], ["O", 0.0689, 0.9034, 0.2714], ["O", 0.6991, 0.1427, 0.684], ["Sn", 0.9687, 0.3097, 0.2016]]}, "run_times": ["r²SCAN and HSE06 on the channel's crystal in our DFT code (8 atoms): 8 s on 16 vCPUs (Intel Xeon).", "melt, quench and vibrations of the glass with PET-MAD, 6 runs (110 atoms): 1,600 to 2,189 s each on 4 vCPUs (AMD EPYC).", "r²SCAN relaxation of the glass in our DFT code, 6 runs (110 atoms): 118 to 710 s each on 16 vCPUs (AMD EPYC, Intel Xeon).", "levels of the glass in our DFT code, once with HSE06 and twice with dielectric-dependent PBE0, 6 runs (110 atoms): 323 to 599 s each on 16 vCPUs (AMD EPYC).", "melt and quench of the insulator on the channel with PET-MAD, 10 runs (285 atoms): 646 to 2,252 s each on 16 vCPUs (AMD EPYC, Intel Xeon).", "r²SCAN relaxation of the stack in our DFT code, 10 runs (381 atoms): 249 to 651 s each on 16 vCPUs (AMD EPYC, Intel Xeon)."]}